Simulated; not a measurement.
{"formula": "Mg2HfRh4Sn", "space_group": "P4/mmm", "property": "Bader charges", "method": {"name": "r²SCAN, with Bader's analysis of the density", "program": "our DFT code", "known_error": "In our tests on over 100 crystals, our DFT code's and VASP's mean charges of an element differed by 0.01 e in the median, and by about 0.3 e at most, in perchlorates, where our DFT code's match a calculation with all the electrons."}, "notes": ["A Bader charge is not an oxidation state: in a salt it's usually smaller, and in an alloy it also counts how the atoms share the space.", "Our own script averages the atoms' charges, and gives any maximum of the density on a bond between two like atoms of a non-metal or metalloid to those atoms.", "Electrons between the atoms, as in an electride, count as an atom's unless the density has a maximum there.", "The values leave out spin–orbit coupling."], "values": {"mean_charges_e": {"Mg": 1.6, "Hf": 1.66, "Rh": -1.33, "Sn": 0.46}, "mean_basin_volumes_Å3": {"Mg": 5.1, "Hf": 12.8, "Rh": 21.3, "Sn": 16.9}}, "structure": {"cell": {"a": 4.416, "c": 6.423}, "sites": [["Mg", "1a", 0, 0, 0], ["Mg", "1d", 0.5, 0.5, 0.5], ["Hf", "1b", 0, 0, 0.5], ["Rh", "4i", 0, 0.5, 0.2494], ["Sn", "1c", 0.5, 0.5, 0]], "relaxed_in": "r²SCAN", "starting_structure": "a calculated one from the Open Quantum Materials Database"}, "ground_state": {"method": "r²SCAN", "program": "our DFT code", "energy_above_hull_meV_per_atom": 0, "magnetic_order": "none"}, "run_times": {"this_property": ["Our DFT code, r²SCAN single point with Bader charges (8 atoms, 720 k-points): 24 s on 4 vCPUs (AMD EPYC)."]}}